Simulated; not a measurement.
{"formula": "TiBe12", "space_group": "I4/mmm", "property": "relaxed structure and ground state", "method": {"name": "optB88-vdW", "program": "VASP 6.6.1", "in_general": "The crystal is relaxed with density functional theory in VASP, a plane-wave PAW code, using optB88-vdW, a nonlocal van der Waals functional, with spin. DFT starts from a learned potential's guess (PET-MAD or PET-OMat) where that lies near the starting structure, and from the starting structure too where the guess goes far. A few collinear magnetic orders are tried wherever a moment survives, and the relaxation keeps the starting symmetry unless such an order lowers it. All this is at 0 K, for perfectly ordered crystals, without zero-point energy, spin–orbit coupling or a Hubbard U. VASP gives the energies, forces and stresses, and our own optimiser moves the atoms and the cell, with the stress corrected for the finite cutoff."}, "values": {"volume_Å3_per_atom": 8.49, "density_g_per_cm3": 2.35, "formation_energy_eV_per_atom": -0.146, "band_gap_eV": 0.0, "magnetic_order": "none"}, "structure": {"cell": {"a": 7.309, "c": 4.132}, "sites": [["Ti", "2a", 0, 0, 0], ["Be", "8f", 0.25, 0.25, 0.25], ["Be", "8i", 0.3511, 0, 0], ["Be", "8j", 0.2821, 0.5, 0]], "relaxed_in": "optB88-vdW", "starting_structure": "a calculated one from the Materials Project", "before_relaxation": {"space_group": "I4/mmm", "cell": {"a": 7.325, "c": 4.164}, "sites": [["Ti", "2a", 0, 0, 0], ["Be", "8f", 0.25, 0.25, 0.25], ["Be", "8i", 0.3508, 0, 0], ["Be", "8j", 0.2829, 0.5, 0]]}}, "notes_on_the_results": {"notes": ["Relaxed TiBe₁₂: space group I4/mmm, 13 atoms in the primitive cell, 8.49 Å³ per atom, 2.35 g/cm³", "Neighbours: Ti has 20 Be (4 at 2.57, 8 at 2.61 and 8 at 2.78 Å). Be1 has 10 Be (2 at 2.07, 4 at 2.11 and 4 at 2.23 Å) and 2 Ti at 2.78 Å [icosahedron]. Be2 has 13 Be at 2.18 to 2.58 Å and 1 Ti at 2.57 Å. Be3 has 10 Be at 2.11 to 2.33 Å and 2 Ti at 2.61 Å [distorted icosahedron].", "Formation energy: −0.146 eV per atom, from hcp Ti (space group P6_3/mmc) and hcp Be (space group P6_3/mmc).", "Magnetism: no moments survive from a start with parallel spins.", "Band gap (optB88-vdW): none, so it is a metal. The density of states at the Fermi level, averaged over about 0.1 eV, is 0.23 per eV per atom."]}, "run_times": {"this_calculation": ["VASP, optB88-vdW single point, 2 runs (13 atoms): 32 s (45 k-points, spin-polarised, light settings) and 67 s (500 k-points) on 16 vCPUs (AMD EPYC).", "The learned potential PET-OMat, finite-difference Hessian to precondition DFT's relaxation (13 atoms): 11 s on 4 vCPUs (AMD EPYC).", "VASP, optB88-vdW relaxation (13 atoms, 160 k-points, 4 steps): 2.1 min on 16 vCPUs (AMD EPYC).", "VASP, optB88-vdW single point with band energies (13 atoms, 384 k-points, bands at 140 k-points): 94 s on 16 vCPUs (AMD EPYC).", "Together these used 85 vCPU-minutes."]}}